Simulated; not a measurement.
{"formula": "CsTl2NpCl6", "space_group": "P2_1/c", "property": "electric field gradients and quadrupole couplings", "method": {"name": "r²SCAN+U (U = 1 eV on Np)", "program": "dft", "known_error": "In our tests on 74 crystals, none a known magnet or with a U, 83 quadrupole couplings lay typically 10% from the measured ones, but small ones can be far off, and in four salts with nearly degenerate d orbitals Fe's Mössbauer splittings were mostly 1.6 to 3 times too large."}, "notes": ["The gradients are for atoms at rest. Vzz is the tensor's principal value of largest size. A coupling is the size of eQVzz/h, for the isotope's tabulated quadrupole moment Q (Stone, IAEA, INDC(NDS)-0833, 2021). A site's number counts its element's sites in the structure's order.", "Spin–orbit coupling is left out, which can move the gradients at and beside Tl and Np. In our tests it moved some heavy elements' by next to nothing, and Bi's in Bi₂Se₃ by over half.", "We haven't compared a gradient at Tl with measurement, so the known error doesn't cover it.", "The gradients are those of the magnetic state, whose order, uneven filling of the orbitals or slight distortion can give a site a gradient or an asymmetry that the structure's symmetry forbids. Where it makes a site's atoms differ, the largest is given. An NQR line leaves out the hyperfine field of that order, which would split it.", "The remaining notes are on the crystal's structure and ground state.", "The ground state's moments on neptunium are the spins alone, without the orbital moments that spin–orbit coupling brings. The real moments on neptunium, and their order, may be quite different, or they may vanish.", "With spin–orbit coupling a gap in r²SCAN+U is usually too narrow, so it needn't be nearer the real one than the gap without.", "r²SCAN+U can choose the wrong magnetic order, or give one to a crystal that really has none."], "caution": "Some of these results are doubtful; see the notes after them.", "structure": {"cell": {"a": 7.594, "b": 8.715, "c": 12.824, "beta": 122.11}, "sites": [["Cs", "2a", 0, 0, 0], ["Tl", "4e", 0.2051, 0.0553, 0.726], ["Np", "2d", 0.5, 0, 0.5], ["Cl", "4e", 0.1581, 0.1497, 0.4722], ["Cl", "4e", 0.2323, 0.7447, 0.8857], ["Cl", "4e", 0.4344, 0.111, 0.2805]], "relaxed_in": "r²SCAN+U (U = 1 eV on Np)", "starting_structure": "a calculated one from the Alexandria database"}, "values": {"sites": {"Cs": {"Vzz_1e21_V_per_m2": -7.28, "asymmetry": 0.39, "isotope": "133Cs", "quadrupole_coupling_size_MHz": 0.604, "highest_NQR_line_MHz": 0.127}, "Tl": {"Vzz_1e21_V_per_m2": 2.89, "asymmetry": 0.2}, "Np": {"Vzz_1e21_V_per_m2": null}, "Cl1": {"Vzz_1e21_V_per_m2": -1.49, "asymmetry": 0.98, "isotope": "35Cl", "quadrupole_coupling_size_MHz": 2.94, "highest_NQR_line_MHz": 1.69}, "Cl2": {"Vzz_1e21_V_per_m2": 2.93, "asymmetry": 0.83, "Vzz_axis": "towards a neighbouring Np", "isotope": "35Cl", "quadrupole_coupling_size_MHz": 5.79, "highest_NQR_line_MHz": 3.21}, "Cl3": {"Vzz_1e21_V_per_m2": -2.78, "asymmetry": 0.07, "Vzz_axis": "at 88° to its shortest bond (to Np)", "isotope": "35Cl", "quadrupole_coupling_size_MHz": 5.5, "highest_NQR_line_MHz": 2.75}}}, "ground_state": {"method": "r²SCAN+U", "program": "dft", "energy_above_hull_meV_per_atom": 33, "magnetic_order": "ferromagnetic", "kind_of_order_is_decided_in_this_method": false}, "notes_on_the_results": {"notes": ["In 10²¹ V/m², Vzz comes out as −17.0 (asymmetry 0.29) at Np. That isn't given as a value, since the f shell may be partly filled, and this calculation can't be relied on for which of its orbitals are filled.", "By Löwdin's projections, Cl1's p orbital along the axis of Vzz holds 1.83 electrons, and the two across it 1.80 each on average; Cl2's p orbital along the axis of Vzz holds 1.77 electrons, and the two across it 1.85 each on average; Cl3's p orbital along the axis of Vzz holds 1.86 electrons, and the two across it 1.79 each on average. These counts move charge from anions to cations, so they compare only between sites with like neighbours, and to about 0.03 electron. In our tests an imbalance of under 0.2 electron followed the gradient poorly.", "Where the asymmetry is near 1, Vzz's sign and axis say little.", "The remaining notes are on the crystal's structure and ground state.", "The magnetic order is undecided, since the lowest states are too close to rank with confidence. The spins lie 7.6 Å or more apart and hardly couple, so they would be paramagnetic at all but the lowest temperatures.", "The electrons with a U may settle in several states, and this is the lowest that a search found in this cell."]}, "run_times": {"this_property": ["r²SCAN+U single point with electric field gradients (20 atoms, 60 k-points, spin-polarised): 56 s on 16 vCPUs (Intel Xeon).", "r²SCAN+U single point (20 atoms, 60 k-points, spin-polarised): 77 s on 16 vCPUs (Intel Xeon).", "Together these used 35 vCPU-minutes."]}}